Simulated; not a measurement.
{"material": "amorphous BeO on Si", "family": "amorphous insulators on silicon, germanium and other cubic channels", "design": {"channel": "Si", "host": "Be", "guest": null, "share": 0.2, "nitrogen": 0}, "what": "one periodic stack of amorphous BeO and Si(001), with two interfaces", "formula": "Be84O100Si88", "method": "A stack is periodic, with two abrupt interfaces on Si(001), and has no native oxide, interlayer, hydrogen or fixed charge. The insulator has just enough extra anions to take the electrons of the faces' cut bonds. The insulator was melted and quenched between the faces by the learned potential PET-MAD, with every mass set to 25 u, under restraints that keep the channel whole, its back bonds free of anions, the anions apart and the film unpolarised. Then r²SCAN relaxed it for up to about eight steps at one k-point, with the channel's inner planes held, and lined up the two sides by the potentials at their atoms. The insulator's edges are medians over 6 cells of the glass alone, which PET-MAD quenched and r²SCAN relaxed. They are from PBE0 with 1/ε∞ of exact exchange, in one snapshot of PET-MAD's zero-point and 300 K vibrations. The channel's edges are HSE06's at r²SCAN's lattice, with the valence edge raised as spin–orbit coupling raises r²SCAN's. The code is our DFT code, but for the channel's lattice and spin–orbit shift and the glass's ε∞, which are VASP's.", "check_against_measurements": {"summary": "This method failed its check, against internal photoemission from one group on 12 channels and photoemission from seven groups on silicon. Between channels, a change in the insulator's conduction edge over the channel's valence edge was 0.68 eV off (root mean square), where 0.5 was allowed and predicting no change gives 0.70. A change of insulator was 0.69 eV off for electrons, against 0.64, and 0.87 for holes, against 0.92. Without silica, both were about twice as far off as predicting no change. Against internal photoemission, the conduction edges of insulators other than silica lay 0.5 eV too low on silicon, on average, and 0.5 eV too high on germanium. Barriers for holes were 0.7 eV too high on average, and Al₂O₃'s and HfO₂'s on silicon 0.9 to 2.3 eV too high. Nine of the alloy channels weren't compared, SiGe among them. The channel's gap, which the barrier for electrons subtracts, is unchecked, as are the density, the permittivity and the bonds.", "properties": {}}, "caveats": ["The potential feels no long-range field, and it sets where the ions near the interface end up, and so the interface's dipole. Melting eight pairs again in r²SCAN moved their mean barriers by up to 0.7 eV, and the standard errors leave that out.", "A stack has a gap if r²SCAN gives it over 0.3 eV at its one k-point. The others are averaged in, and the mean is unsound if they are the majority.", "By our own rule, a cell is partly crystallised if its cations' strongest Bragg peak is over half a perfect crystal's. Glassy ones have 0.15 to 0.4 of it, and some lie between.", "The hybrid's gaps of these glasses can miss those of real films by about 2 eV either way. Silica's is 9.9 eV against a measured 8.9 (Afanas'ev and Stesmans, 2000)."], "this_stack": {"electron_barrier_ev": 2.892, "hole_barrier_ev": 4.326, "r2scan_gap_at_one_k_point_ev": 1.214}, "mean_of_all_stacks": {"electron_barrier_ev": 2.825, "hole_barrier_ev": 4.393, "percent_with_a_gap": 90.0}, "partly_crystallised": false, "strongest_bragg_peak_of_the_cations": 0.222, "mean_atom_of_the_channel_faces": {"bonds_to_insulator_anions": 2.0, "bonds_to_insulator_cations": 0.062, "bonds_along_the_face": 0.0, "share_with_under_four_bonds": 0.0}, "largest_force_left_ev_angstrom": 0.046, "quench_ps": 15.0, "structure_from_learned_potential": {"lattice_angstrom": [[10.88, 0.0, 0.0], [0.0, 10.88, 0.0], [0.0, 0.0, 30.187]], "sites_fractional": [["Si", 0.9882, 0.9867, 0.4505], ["Si", 0.2776, 0.2781, 0.4502], ["Si", 0.989, 0.4949, 0.449], ["Si", 0.2714, 0.7757, 0.4548], ["Si", 0.4903, 0.9807, 0.4496], ["Si", 0.7995, 0.272, 0.4524], ["Si", 0.4975, 0.4774, 0.4468], ["Si", 0.7827, 0.7812, 0.4517], ["Si", 0.1292, 0.3795, 0.4061], ["Si", 0.3793, 0.1265, 0.4071], ["Si", 0.1281, 0.8736, 0.4069], ["Si", 0.3848, 0.6332, 0.4095], ["Si", 0.6418, 0.3679, 0.4065], ["Si", 0.885, 0.1264, 0.4043], ["Si", 0.6352, 0.8786, 0.4059], ["Si", 0.8789, 0.6332, 0.4049], ["Si", 0.0073, 0.2533, 0.3601], ["Si", 0.2514, 0.0021, 0.3618], ["Si", 0.0052, 0.7519, 0.36], ["Si", 0.2549, 0.5075, 0.3623], ["Si", 0.5061, 0.2498, 0.3613], ["Si", 0.7527, 0.0068, 0.3602], ["Si", 0.5054, 0.7536, 0.3614], ["Si", 0.7524, 0.5044, 0.3609], ["Si", 0.125, 0.125, 0.3154], ["Si", 0.375, 0.375, 0.3154], ["Si", 0.125, 0.625, 0.3154], ["Si", 0.375, 0.875, 0.3154], ["Si", 0.625, 0.125, 0.3154], ["Si", 0.875, 0.375, 0.3154], ["Si", 0.625, 0.625, 0.3154], ["Si", 0.875, 0.875, 0.3154], ["Si", 0.0, 0.0, 0.2703], ["Si", 0.25, 0.25, 0.2703], ["Si", 0.0, 0.5, 0.2703], ["Si", 0.25, 0.75, 0.2703], ["Si", 0.5, 0.0, 0.2703], ["Si", 0.75, 0.25, 0.2703], ["Si", 0.5, 0.5, 0.2703], ["Si", 0.75, 0.75, 0.2703], ["Si", 0.125, 0.375, 0.2253], ["Si", 0.375, 0.125, 0.2253], ["Si", 0.125, 0.875, 0.2253], ["Si", 0.375, 0.625, 0.2253], ["Si", 0.625, 0.375, 0.2253], ["Si", 0.875, 0.125, 0.2253], ["Si", 0.625, 0.875, 0.2253], ["Si", 0.875, 0.625, 0.2253], ["Si", 0.0, 0.25, 0.1802], ["Si", 0.25, 0.0, 0.1802], ["Si", 0.0, 0.75, 0.1802], ["Si", 0.25, 0.5, 0.1802], ["Si", 0.5, 0.25, 0.1802], ["Si", 0.75, 0.0, 0.1802], ["Si", 0.5, 0.75, 0.1802], ["Si", 0.75, 0.5, 0.1802], ["Si", 0.125, 0.125, 0.1351], ["Si", 0.375, 0.375, 0.1351], ["Si", 0.125, 0.625, 0.1351], ["Si", 0.375, 0.875, 0.1351], ["Si", 0.625, 0.125, 0.1351], ["Si", 0.875, 0.375, 0.1351], ["Si", 0.625, 0.625, 0.1351], ["Si", 0.875, 0.875, 0.1351], ["Si", 0.9964, 0.999, 0.0867], ["Si", 0.2475, 0.2494, 0.0897], ["Si", 0.9988, 0.4978, 0.0922], ["Si", 0.2388, 0.7582, 0.0912], ["Si", 0.5032, 0.9942, 0.0903], ["Si", 0.7501, 0.2472, 0.0894], ["Si", 0.4954, 0.5042, 0.0906], ["Si", 0.7457, 0.7535, 0.0875], ["Si", 0.1147, 0.3704, 0.0459], ["Si", 0.3667, 0.1107, 0.0482], ["Si", 0.111, 0.8665, 0.0396], ["Si", 0.3631, 0.6319, 0.0497], ["Si", 0.6149, 0.3713, 0.0476], ["Si", 0.8696, 0.1209, 0.0399], ["Si", 0.6149, 0.8707, 0.0386], ["Si", 0.869, 0.6144, 0.0478], ["Si", 0.9688, 0.2752, 0.9971], ["Si", 0.2567, 0.98, 0.9988], ["Si", 0.0072, 0.6999, 0.9973], ["Si", 0.2278, 0.5163, 0.007], ["Si", 0.509, 0.221, 0.0079], ["Si", 0.7191, 0.0205, 0.9937], ["Si", 0.4531, 0.7638, 0.9981], ["Si", 0.7567, 0.4745, 0.0041], ["Be", 0.9399, 0.5671, 0.7662], ["O", 0.5266, 0.0493, 0.912], ["O", 0.9197, 0.4941, 0.8155], ["O", 0.6631, 0.0868, 0.5702], ["O", 0.0167, 0.2372, 0.9474], ["Be", 0.4525, 0.2833, 0.8605], ["O", 0.783, 0.2011, 0.4983], ["Be", 0.9444, 0.9979, 0.6126], ["O", 0.3501, 0.375, 0.891], ["Be", 0.8388, 0.0043, 0.685], ["Be", 0.0744, 0.736, 0.8184], ["Be", 0.5125, 0.1132, 0.5387], ["O", 0.1414, 0.1385, 0.5665], ["Be", 0.6005, 0.9552, 0.6574], ["O", 0.2516, 0.0079, 0.6255], ["O", 0.3065, 0.5089, 0.6172], ["Be", 0.1793, 0.2287, 0.7808], ["O", 0.3747, 0.8856, 0.4713], ["O", 0.448, 0.254, 0.9594], ["Be", 0.5453, 0.1868, 0.9258], ["O", 0.0149, 0.1019, 0.6412], ["O", 0.4239, 0.7297, 0.6437], ["Be", 0.7933, 0.6261, 0.9318], ["Be", 0.7984, 0.746, 0.7921], ["Be", 0.9329, 0.8637, 0.7592], ["Be", 0.8551, 0.1444, 0.8535], ["Be", 0.2005, 0.5646, 0.7714], ["Be", 0.4002, 0.51, 0.8833], ["Be", 0.442, 0.5518, 0.7407], ["Be", 0.2542, 0.1595, 0.5381], ["O", 0.0717, 0.9445, 0.7489], ["Be", 0.3547, 0.0405, 0.8085], ["O", 0.249, 0.6233, 0.6826], ["O", 0.6891, 0.3435, 0.6927], ["O", 0.6218, 0.0968, 0.6624], ["Be", 0.3288, 0.6827, 0.8291], ["O", 0.3104, 0.2652, 0.753], ["O", 0.2671, 0.8587, 0.6997], ["O", 0.4112, 0.0521, 0.7615], ["Be", 0.3128, 0.381, 0.7226], ["Be", 0.3431, 0.3615, 0.7937], ["O", 0.9098, 0.276, 0.8579], ["Be", 0.8565, 0.945, 0.9076], ["O", 0.583, 0.4991, 0.7555], ["O", 0.299, 0.5983, 0.87], ["O", 0.1272, 0.6134, 0.9853], ["Be", 0.2603, 0.9801, 0.6749], ["O", 0.5906, 0.9141, 0.7817], ["Be", 0.5904, 0.4204, 0.798], ["O", 0.2077, 0.0817, 0.8069], ["Be", 0.0752, 0.3989, 0.7077], ["Be", 0.7436, 0.5963, 0.6531], ["O", 0.6087, 0.8463, 0.6924], ["Be", 0.363, 0.3548, 0.9418], ["O", 0.558, 0.2421, 0.5255], ["Be", 0.1222, 0.9691, 0.7989], ["Be", 0.165, 0.5716, 0.8802], ["Be", 0.8313, 0.8289, 0.6171], ["O", 0.3214, 0.4917, 0.7664], ["O", 0.7468, 0.4845, 0.6212], ["O", 0.5345, 0.0031, 0.5016], ["O", 0.8076, 0.7255, 0.6561], ["O", 0.6295, 0.6403, 0.5662], ["Be", 0.1382, 0.8438, 0.7183], ["O", 0.6888, 0.7171, 0.9159], ["Be", 0.0404, 0.0783, 0.5376], ["O", 0.3824, 0.3848, 0.4522], ["Be", 0.3262, 0.978, 0.5856], ["O", 0.2285, 0.0898, 0.704], ["Be", 0.3298, 0.1357, 0.7348], ["O", 0.3706, 0.0725, 0.5496], ["Be", 0.6343, 0.9651, 0.9052], ["Be", 0.0797, 0.687, 0.5125], ["O", 0.0791, 0.5269, 0.741], ["O", 0.2538, 0.2442, 0.5003], ["O", 0.0629, 0.0556, 0.4884], ["O", 0.8763, 0.8197, 0.8822], ["O", 0.837, 0.8942, 0.8002], ["O", 0.9158, 0.034, 0.8762], ["Be", 0.7475, 0.7946, 0.7021], ["Be", 0.9082, 0.876, 0.5387], ["O", 0.4825, 0.6766, 0.9574], ["O", 0.7023, 0.5375, 0.9595], ["O", 0.71, 0.7267, 0.7486], ["O", 0.0529, 0.7429, 0.7003], ["O", 0.8027, 0.2359, 0.6262], ["Be", 0.5921, 0.6243, 0.9326], ["Be", 0.7943, 0.5478, 0.8422], ["Be", 0.1212, 0.6244, 0.7039], ["O", 0.7147, 0.7196, 0.4927], ["O", 0.0036, 0.7675, 0.5436], ["O", 0.7051, 0.4263, 0.8328], ["Be", 0.8174, 0.386, 0.7235], ["O", 0.0588, 0.6579, 0.8662], ["Be", 0.915, 0.2044, 0.6595], ["O", 0.3591, 0.8767, 0.9831], ["O", 0.2058, 0.6858, 0.7975], ["O", 0.6333, 0.1473, 0.7478], ["O", 0.1983, 0.0583, 0.9588], ["O", 0.2163, 0.7384, 0.5034], ["Be", 0.4678, 0.8099, 0.6045], ["O", 0.9278, 0.7036, 0.9514], ["Be", 0.5793, 0.8031, 0.7448], ["O", 0.8617, 0.3766, 0.9873], ["Be", 0.5482, 0.0412, 0.761], ["O", 0.4741, 0.3608, 0.8167], ["O", 0.1972, 0.7196, 0.5935], ["Be", 0.6961, 0.5858, 0.7359], ["Be", 0.2361, 0.1746, 0.8472], ["Be", 0.6778, 0.1823, 0.7002], ["Be", 0.5328, 0.7056, 0.6804], ["O", 0.0605, 0.1948, 0.7538], ["Be", 0.5242, 0.5922, 0.5349], ["O", 0.378, 0.8532, 0.5639], ["Be", 0.9442, 0.7896, 0.6734], ["O", 0.72, 0.6742, 0.8322], ["O", 0.8845, 0.8854, 0.4745], ["Be", 0.2081, 0.3521, 0.872], ["Be", 0.1391, 0.0987, 0.6153], ["Be", 0.3968, 0.5116, 0.5815], ["O", 0.7463, 0.1081, 0.8222], ["O", 0.7766, 0.8378, 0.5666], ["Be", 0.1292, 0.1538, 0.9336], ["Be", 0.7127, 0.1234, 0.6209], ["O", 0.8664, 0.8824, 0.71], ["O", 0.0688, 0.8783, 0.8302], ["Be", 0.9832, 0.523, 0.8624], ["Be", 0.0196, 0.2939, 0.8918], ["Be", 0.5385, 0.3764, 0.5317], ["O", 0.9472, 0.3342, 0.6965], ["O", 0.2209, 0.3157, 0.8213], ["O", 0.9805, 0.8429, 0.6246], ["O", 0.5233, 0.4393, 0.5774], ["Be", 0.749, 0.3561, 0.6438], ["Be", 0.1082, 0.0797, 0.7294], ["O", 0.0443, 0.5704, 0.4895], ["O", 0.3788, 0.1576, 0.8546], ["Be", 0.8551, 0.3595, 0.818], ["O", 0.8631, 0.5663, 0.89], ["Be", 0.7335, 0.1831, 0.7802], ["O", 0.391, 0.6184, 0.5473], ["O", 0.6277, 0.5883, 0.6828], ["O", 0.9442, 0.0015, 0.5607], ["O", 0.204, 0.3885, 0.6889], ["O", 0.154, 0.2137, 0.8879], ["Be", 0.7342, 0.777, 0.8732], ["Be", 0.6822, 0.9471, 0.582], ["Be", 0.342, 0.7384, 0.6926], ["O", 0.8473, 0.134, 0.7037], ["Be", 0.6399, 0.5161, 0.5904], ["O", 0.8276, 0.292, 0.7696], ["Be", 0.6895, 0.1836, 0.5327], ["O", 0.0948, 0.44, 0.8845], ["Be", 0.7151, 0.7271, 0.5423], ["Be", 0.9295, 0.2266, 0.7362], ["O", 0.4282, 0.4474, 0.6968], ["Be", 0.4332, 0.0396, 0.8748], ["O", 0.4561, 0.6998, 0.7271], ["Be", 0.2738, 0.6459, 0.6287], ["O", 0.9457, 0.7125, 0.7815], ["O", 0.577, 0.283, 0.8903], ["Be", 0.6198, 0.4076, 0.8745], ["O", 0.8018, 0.9776, 0.6335], ["Be", 0.9341, 0.9114, 0.8443], ["Be", 0.2923, 0.7244, 0.5521], ["O", 0.5451, 0.5373, 0.884], ["Be", 0.2996, 0.4798, 0.6663], ["O", 0.6237, 0.1389, 0.9846], ["O", 0.7486, 0.9752, 0.9414], ["Be", 0.5152, 0.86, 0.8267], ["O", 0.6521, 0.897, 0.8604], ["O", 0.8265, 0.5244, 0.7346], ["O", 0.4046, 0.9402, 0.8411], ["O", 0.8898, 0.3888, 0.4635], ["Be", 0.4109, 0.9382, 0.522], ["Be", 0.0676, 0.7746, 0.5896], ["O", 0.5502, 0.4911, 0.498], ["Be", 0.7132, 0.9636, 0.8147], ["Be", 0.9484, 0.7008, 0.8975], ["Be", 0.578, 0.6444, 0.8468], ["Be", 0.5757, 0.4478, 0.7006], ["O", 0.5714, 0.9019, 0.6104], ["O", 0.2996, 0.4463, 0.969], ["O", 0.4723, 0.717, 0.8265]]}, "structure_after_r2scan": {"lattice_angstrom": [[10.88, 0.0, 0.0], [0.0, 10.88, 0.0], [0.0, 0.0, 30.187]], "sites_fractional": [["Si", 0.9893, 0.9866, 0.4505], ["Si", 0.2757, 0.2822, 0.4475], ["Si", 0.9872, 0.4955, 0.4492], ["Si", 0.273, 0.7724, 0.4538], ["Si", 0.4873, 0.981, 0.4458], ["Si", 0.7971, 0.2739, 0.452], ["Si", 0.4986, 0.4769, 0.4468], ["Si", 0.7807, 0.7843, 0.4516], ["Si", 0.1272, 0.3832, 0.4052], ["Si", 0.3761, 0.1281, 0.4054], ["Si", 0.1278, 0.8722, 0.4072], ["Si", 0.3859, 0.6317, 0.4092], ["Si", 0.642, 0.3694, 0.4061], ["Si", 0.8857, 0.1277, 0.4049], ["Si", 0.6361, 0.8797, 0.4047], ["Si", 0.8762, 0.6335, 0.4058], ["Si", 0.0071, 0.2537, 0.3598], ["Si", 0.2501, 0.0003, 0.361], ["Si", 0.0035, 0.7508, 0.3601], ["Si", 0.2553, 0.5076, 0.3615], ["Si", 0.5065, 0.2509, 0.3608], ["Si", 0.7549, 0.0087, 0.3597], ["Si", 0.5053, 0.7533, 0.3609], ["Si", 0.7526, 0.5049, 0.3605], ["Si", 0.125, 0.125, 0.3154], ["Si", 0.375, 0.375, 0.3154], ["Si", 0.125, 0.625, 0.3154], ["Si", 0.375, 0.875, 0.3154], ["Si", 0.625, 0.125, 0.3154], ["Si", 0.875, 0.375, 0.3154], ["Si", 0.625, 0.625, 0.3154], ["Si", 0.875, 0.875, 0.3154], ["Si", 0.0, 0.0, 0.2703], ["Si", 0.25, 0.25, 0.2703], ["Si", 0.0, 0.5, 0.2703], ["Si", 0.25, 0.75, 0.2703], ["Si", 0.5, 0.0, 0.2703], ["Si", 0.75, 0.25, 0.2703], ["Si", 0.5, 0.5, 0.2703], ["Si", 0.75, 0.75, 0.2703], ["Si", 0.125, 0.375, 0.2253], ["Si", 0.375, 0.125, 0.2253], ["Si", 0.125, 0.875, 0.2253], ["Si", 0.375, 0.625, 0.2253], ["Si", 0.625, 0.375, 0.2253], ["Si", 0.875, 0.125, 0.2253], ["Si", 0.625, 0.875, 0.2253], ["Si", 0.875, 0.625, 0.2253], ["Si", 0.0, 0.25, 0.1802], ["Si", 0.25, 0.0, 0.1802], ["Si", 0.0, 0.75, 0.1802], ["Si", 0.25, 0.5, 0.1802], ["Si", 0.5, 0.25, 0.1802], ["Si", 0.75, 0.0, 0.1802], ["Si", 0.5, 0.75, 0.1802], ["Si", 0.75, 0.5, 0.1802], ["Si", 0.125, 0.125, 0.1351], ["Si", 0.375, 0.375, 0.1351], ["Si", 0.125, 0.625, 0.1351], ["Si", 0.375, 0.875, 0.1351], ["Si", 0.625, 0.125, 0.1351], ["Si", 0.875, 0.375, 0.1351], ["Si", 0.625, 0.625, 0.1351], ["Si", 0.875, 0.875, 0.1351], ["Si", 0.9978, 0.9988, 0.0871], ["Si", 0.2483, 0.2489, 0.0898], ["Si", 0.0, 0.4969, 0.0924], ["Si", 0.24, 0.757, 0.0911], ["Si", 0.5033, 0.9945, 0.0902], ["Si", 0.7503, 0.2475, 0.0894], ["Si", 0.4957, 0.5046, 0.091], ["Si", 0.7458, 0.7538, 0.0879], ["Si", 0.1169, 0.3706, 0.0456], ["Si", 0.3671, 0.1108, 0.0478], ["Si", 0.1123, 0.8672, 0.0398], ["Si", 0.365, 0.6313, 0.0494], ["Si", 0.616, 0.3735, 0.0476], ["Si", 0.8729, 0.1225, 0.0401], ["Si", 0.6164, 0.8718, 0.0383], ["Si", 0.8699, 0.615, 0.0486], ["Si", 0.971, 0.277, 0.9973], ["Si", 0.259, 0.9791, 0.9985], ["Si", 0.0094, 0.7011, 0.9989], ["Si", 0.2285, 0.5172, 0.007], ["Si", 0.5107, 0.2222, 0.0085], ["Si", 0.7219, 0.0239, 0.9949], ["Si", 0.4547, 0.7646, 0.9982], ["Si", 0.7604, 0.475, 0.0045], ["Be", 0.9487, 0.5732, 0.7674], ["O", 0.5342, 0.0538, 0.9125], ["O", 0.9285, 0.4996, 0.8164], ["O", 0.6934, 0.09, 0.573], ["O", 0.0219, 0.2405, 0.9474], ["Be", 0.462, 0.2895, 0.8618], ["O", 0.7693, 0.2042, 0.4973], ["Be", 0.9545, 0.0002, 0.6153], ["O", 0.3597, 0.3817, 0.8914], ["Be", 0.8544, 0.0057, 0.6892], ["Be", 0.0843, 0.742, 0.8201], ["Be", 0.4741, 0.1308, 0.5232], ["O", 0.1349, 0.1501, 0.5662], ["Be", 0.6112, 0.9618, 0.6575], ["O", 0.2602, 0.0193, 0.6237], ["O", 0.3167, 0.5148, 0.6179], ["Be", 0.1919, 0.2351, 0.7822], ["O", 0.3774, 0.8829, 0.4694], ["O", 0.4512, 0.2576, 0.9598], ["Be", 0.5531, 0.1911, 0.9273], ["O", 0.0279, 0.1041, 0.6422], ["O", 0.4318, 0.7372, 0.6438], ["Be", 0.8003, 0.631, 0.933], ["Be", 0.8066, 0.7513, 0.7932], ["Be", 0.9431, 0.8663, 0.7608], ["Be", 0.8619, 0.1497, 0.8535], ["Be", 0.21, 0.5708, 0.7731], ["Be", 0.4087, 0.518, 0.8857], ["Be", 0.4502, 0.5595, 0.7417], ["Be", 0.2374, 0.1632, 0.5336], ["O", 0.0813, 0.9514, 0.7498], ["Be", 0.3632, 0.0444, 0.8088], ["O", 0.2582, 0.6299, 0.6831], ["O", 0.6909, 0.348, 0.693], ["O", 0.629, 0.1041, 0.6624], ["Be", 0.3383, 0.69, 0.8309], ["O", 0.3217, 0.2709, 0.7535], ["O", 0.2738, 0.8667, 0.6981], ["O", 0.4183, 0.0564, 0.7615], ["Be", 0.3216, 0.3871, 0.7235], ["Be", 0.3542, 0.367, 0.7948], ["O", 0.9179, 0.2807, 0.8582], ["Be", 0.8654, 0.9516, 0.9092], ["O", 0.5906, 0.5062, 0.7566], ["O", 0.3076, 0.6062, 0.8719], ["O", 0.1277, 0.6143, 0.9855], ["Be", 0.2666, 0.9894, 0.6736], ["O", 0.5996, 0.9208, 0.7821], ["Be", 0.5994, 0.4267, 0.7991], ["O", 0.218, 0.0871, 0.8082], ["Be", 0.0847, 0.4051, 0.7096], ["Be", 0.7522, 0.5992, 0.6542], ["O", 0.6184, 0.8524, 0.6928], ["Be", 0.3676, 0.3589, 0.9422], ["O", 0.5493, 0.2433, 0.5274], ["Be", 0.131, 0.976, 0.7996], ["Be", 0.1735, 0.5787, 0.8826], ["Be", 0.8382, 0.8342, 0.6194], ["O", 0.3309, 0.4978, 0.7676], ["O", 0.7574, 0.4861, 0.6229], ["O", 0.5284, 0.015, 0.4981], ["O", 0.816, 0.7278, 0.6577], ["O", 0.6428, 0.6377, 0.5663], ["Be", 0.1472, 0.8515, 0.7189], ["O", 0.6955, 0.7218, 0.9164], ["Be", 0.036, 0.0826, 0.5385], ["O", 0.3849, 0.3833, 0.4534], ["Be", 0.326, 0.985, 0.5823], ["O", 0.2349, 0.0968, 0.7041], ["Be", 0.3366, 0.1408, 0.735], ["O", 0.3517, 0.0727, 0.5416], ["Be", 0.6418, 0.9696, 0.9063], ["Be", 0.0834, 0.6872, 0.5126], ["O", 0.089, 0.5328, 0.7427], ["O", 0.2418, 0.2507, 0.4971], ["O", 0.0604, 0.0547, 0.4898], ["O", 0.8848, 0.8258, 0.8835], ["O", 0.8455, 0.8988, 0.8014], ["O", 0.9215, 0.0399, 0.8766], ["Be", 0.7561, 0.7978, 0.7033], ["Be", 0.9147, 0.8764, 0.5418], ["O", 0.4872, 0.6781, 0.9574], ["O", 0.708, 0.5414, 0.9601], ["O", 0.7168, 0.7318, 0.7498], ["O", 0.0632, 0.7473, 0.7021], ["O", 0.8184, 0.2379, 0.6312], ["Be", 0.6003, 0.6286, 0.9342], ["Be", 0.8025, 0.5534, 0.8434], ["Be", 0.1314, 0.6292, 0.7051], ["O", 0.7099, 0.7305, 0.4939], ["O", 0.0101, 0.7683, 0.5447], ["O", 0.7134, 0.4325, 0.8339], ["Be", 0.8283, 0.3911, 0.7253], ["O", 0.0672, 0.6644, 0.8679], ["Be", 0.9301, 0.2037, 0.663], ["O", 0.3598, 0.8752, 0.9821], ["O", 0.2159, 0.6923, 0.799], ["O", 0.6382, 0.1549, 0.7473], ["O", 0.2014, 0.0568, 0.958], ["O", 0.2218, 0.7366, 0.5036], ["Be", 0.4729, 0.8196, 0.6048], ["O", 0.9316, 0.708, 0.9524], ["Be", 0.5875, 0.8096, 0.7455], ["O", 0.8632, 0.3769, 0.9862], ["Be", 0.5555, 0.0464, 0.7613], ["O", 0.4844, 0.3646, 0.8172], ["O", 0.2065, 0.7242, 0.5938], ["Be", 0.7037, 0.5912, 0.7374], ["Be", 0.2465, 0.1801, 0.8485], ["Be", 0.6567, 0.1987, 0.6993], ["Be", 0.5414, 0.7128, 0.6806], ["O", 0.074, 0.2051, 0.756], ["Be", 0.536, 0.5998, 0.5337], ["O", 0.3851, 0.8609, 0.5632], ["Be", 0.9537, 0.7911, 0.6751], ["O", 0.7293, 0.6798, 0.8332], ["O", 0.885, 0.8859, 0.4734], ["Be", 0.2172, 0.3589, 0.8729], ["Be", 0.1455, 0.108, 0.6142], ["Be", 0.4098, 0.518, 0.5829], ["O", 0.7548, 0.1135, 0.8211], ["O", 0.7834, 0.8404, 0.5686], ["Be", 0.1348, 0.1563, 0.934], ["Be", 0.7325, 0.1241, 0.6226], ["O", 0.876, 0.8811, 0.7124], ["O", 0.0766, 0.8848, 0.8308], ["Be", 0.992, 0.5287, 0.8636], ["Be", 0.0268, 0.297, 0.8927], ["Be", 0.5408, 0.3801, 0.5331], ["O", 0.9566, 0.3421, 0.6988], ["O", 0.232, 0.322, 0.8223], ["O", 0.9893, 0.8434, 0.6263], ["O", 0.5329, 0.4402, 0.5793], ["Be", 0.7611, 0.3581, 0.6456], ["Be", 0.1118, 0.089, 0.7289], ["O", 0.0436, 0.5725, 0.4894], ["O", 0.3888, 0.1634, 0.8557], ["Be", 0.8636, 0.3649, 0.8189], ["O", 0.8708, 0.5713, 0.8908], ["Be", 0.7423, 0.188, 0.779], ["O", 0.4046, 0.626, 0.5488], ["O", 0.6349, 0.5943, 0.6833], ["O", 0.9507, 0.0001, 0.5636], ["O", 0.2126, 0.3953, 0.6899], ["O", 0.1627, 0.2195, 0.8888], ["Be", 0.7432, 0.7828, 0.8744], ["Be", 0.6872, 0.9523, 0.5804], ["Be", 0.3498, 0.7463, 0.6926], ["O", 0.8837, 0.1289, 0.7084], ["Be", 0.6511, 0.5155, 0.5911], ["O", 0.8355, 0.2982, 0.7703], ["Be", 0.6813, 0.1765, 0.5336], ["O", 0.1037, 0.4464, 0.885], ["Be", 0.7226, 0.7308, 0.5434], ["Be", 0.943, 0.2325, 0.7385], ["O", 0.436, 0.4534, 0.6975], ["Be", 0.4408, 0.0444, 0.8757], ["O", 0.4637, 0.7072, 0.7273], ["Be", 0.284, 0.6522, 0.629], ["O", 0.9544, 0.7173, 0.7828], ["O", 0.5862, 0.2885, 0.8919], ["Be", 0.6292, 0.4131, 0.8762], ["O", 0.8148, 0.981, 0.6384], ["Be", 0.9419, 0.9166, 0.8454], ["Be", 0.2997, 0.7269, 0.5518], ["O", 0.5534, 0.5425, 0.8847], ["Be", 0.3086, 0.4856, 0.6669], ["O", 0.6272, 0.1426, 0.9847], ["O", 0.7555, 0.9805, 0.9422], ["Be", 0.525, 0.866, 0.8277], ["O", 0.6604, 0.9025, 0.8611], ["O", 0.8342, 0.5301, 0.7357], ["O", 0.4135, 0.9457, 0.8414], ["O", 0.8892, 0.3886, 0.4645], ["Be", 0.4095, 0.9385, 0.5192], ["Be", 0.0754, 0.777, 0.5905], ["O", 0.5523, 0.4922, 0.4983], ["Be", 0.7224, 0.9693, 0.8154], ["Be", 0.9559, 0.7064, 0.8991], ["Be", 0.5872, 0.6506, 0.8488], ["Be", 0.5825, 0.4556, 0.7007], ["O", 0.5801, 0.9075, 0.6104], ["O", 0.2985, 0.4504, 0.9675], ["O", 0.4822, 0.7228, 0.8276]]}, "definitions": "The barrier for holes is the channel's valence edge less the insulator's, and that for electrons is the insulator's conduction edge less the channel's. By our own rule, the glass's valence edge passes over one filled level for every 20 anions, which in oxides usually puts it 0.2 to 0.7 eV under the highest, and with nitrogen can put it further. Its conduction edge passes over up to as many empty levels that are spread over fewer than ten atoms.", "run_times": ["r²SCAN and HSE06 on the channel's crystal in our DFT code (8 atoms): 26 s on 16 vCPUs (Intel Xeon).", "melt, quench and vibrations of the glass with PET-MAD, 6 runs (152 atoms): 3,662 to 5,825 s each on 4 vCPUs (AMD EPYC).", "r²SCAN relaxation of the glass in our DFT code, 6 runs (152 atoms): 61 to 230 s each on 16 vCPUs (AMD EPYC, Intel Xeon).", "levels of the glass in our DFT code, once with HSE06 and twice with dielectric-dependent PBE0, 6 runs (152 atoms): 126 to 235 s each on 16 vCPUs (AMD EPYC, Intel Xeon).", "melt and quench of the insulator on the channel with PET-MAD, 10 runs (272 atoms): 765 to 1,690 s each on 16 vCPUs (AMD EPYC, Intel Xeon).", "r²SCAN relaxation of the stack in our DFT code, 10 runs (272 atoms): 64 to 218 s each on 16 vCPUs (AMD EPYC)."]}